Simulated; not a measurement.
{"material": "amorphous Al₂O₃", "defect": "Mg in place of Al", "method": "These results are calculated by density functional theory, in the hybrid HSE06 unless a key names another functional. The film is modelled by 6 periodic cells, with no surface, which were chosen from 8 for a low energy and a wide gap. First the learned potential PET-MAD-S 1.6 quenched them from the melt at about 60 K/ps, with springs to keep hot anions from pairing. r²SCAN then aged each by keeping whichever of over 100 local disturbances lowered it, and r²SCAN+rVV10 relaxed it to zero stress. Plain r²SCAN then relaxed its atoms once more. Each site is a random Al atom of a cell. The film only relaxes about the defect, and isn't melted or annealed with it, so an impurity that was there during growth may be bonded otherwise. Our plane-wave PAW DFT code relaxed each charge at fixed volume and spin, first in r²SCAN (500 eV) from distorted starts and from the neighbouring charges' structures, and then in HSE06 (450 eV) from the best of those, at the k-point (¼, ¼, ¼), with Γ too for the band edges. Spin–orbit coupling and zero-point motion are left out. Charged cells have Kumagai and Oba's correction, and vertical levels that of Gake et al., both in our own code, with the film's dielectric constants from perturbation theory in r²SCAN, at Γ in one to three of its cells.", "known_error": "In our tests, mostly on vacancies, H and main-group guests in oxides and nitrides, a site's thermodynamic level in HSE06 moved by 0.05 eV in VASP at the same structures (root mean square), by 0.2 in a cell four times as large, and by 0.2 with 60% more starts, which moved a mean of six sites by 0.1. Most hardly moved, and a few by 1 eV or more. Those starts moved HSE06's vertical levels by 0.4 eV, and formation energies in both HSE06 and r²SCAN by 0.2, apart from two sites in Si₃N₄. Where we compared them, HSE06's gaps of such cells lay from about 1.5 eV under measured ones (SiO₂ and AlN) to about 1 over (Nb₂O₅), so whether a level near an edge is in a real film's gap isn't settled.", "check_against_measurements": "In HSE06, eleven vertical levels in amorphous oxides were 0.9 eV from measured absorption, photoemission and detrapping energies (root mean square), which misses our bar of 0.6, though an absorption also has the attraction that these leave out. The error in a change was 1.2 eV, against 2.1 for predicting none. HSE06's thermodynamic levels in two silicate glasses failed against redox potentials in melts: under 80% of pairs were in order, and changes were worse than predicting none. A melt compensates each charge and these cells don't, and the errors follow the defect's charge, by about 1 eV for each unit.", "definitions": "A level is the Fermi level at which two relaxed charges are equal in energy, whatever barrier lies between them. A vertical level keeps the atoms of its first charge, and has no attraction between electron and hole. Each method's edges are its own highest filled and lowest empty levels of the same cell with nothing added. They can be tail states, and they and the film's own traps can lie on the miscoordinated atoms that a fast quench leaves. U is the level at which a charge gains an electron less that at which it loses one. It is given only at sites where every carrier is on or beside the defect, and the spin on the Mg changes in both steps with no bond between anions made or broken, so its mean needn't be the difference of the mean levels. A carrier counts as spread if under about half of it lies in a sphere of 15 atoms' volume. So small a cell can't hold a shallow, hydrogen-like state. A state with no unpaired electron is spin-restricted. Each method has its own state of each charge, which is the lowest that it found, except that one with a spread carrier has to be 0.7 eV lower to count, and one with a carrier trapped elsewhere 0.5 eV. Charges that weren't tried can be lower, as the film itself can trap further carriers. A bond is any contact within 0.45 Å of the covalent radii's sum that no third atom bridges at over 80°. Formation energies have the Fermi level at the method's own valence edge, and exchange atoms with hcp Mg and fcc Al. They leave out what the glass itself gained, where undoing the defect shows a gain. If the Mg held all the change, its formal valence would be the charge plus 3. An atom's spin or share is that in its Voronoi cell.", "charges_tried": ["0", "−1"], "site": "2 of 6", "place_angstrom": [0.6, 8.96, 0.97], "bonds_of_the_Al_that_was_there_in_r2scan": "O at 1.75, O at 1.80, O at 1.83, O at 1.84, O at 2.02 Å", "the_host_cells_atoms_by_number_of_bonds_in_r2scan": {"Al": {"4": 15, "5": 23, "6": 6}, "O": {"3": 53, "4": 13}}, "structure_before_relaxing_made_from_the_r2scan_host": {"lattice_angstrom": [[10.613, 0.201, -0.081], [0.205, 10.437, 0.081], [-0.082, 0.079, 10.507]], "positions_angstrom": {"Al1": [0.09, 1.56, 0.84], "Al2": [10.36, 4.73, 2.03], "Al3": [6.08, 9.12, 5.41], "Al4": [9.08, 7.19, 0.72], "Al5": [10.92, 10.19, 6.19], "Al6": [1.1, 4.56, 4.69], "Al7": [6.62, 8.23, 0.24], "Al8": [9.06, 8.56, 5.36], "Al9": [1.17, 6.33, 0.69], "Al10": [4.14, 3.89, 6.07], "Al11": [7.08, 5.2, 1.77], "Al12": [8.58, 2.74, 2.85], "Al13": [2.58, 0.48, 10.49], "Al14": [9.51, 4.34, 10.03], "Al15": [2.22, 7.5, 3.26], "Al16": [2.23, 0.08, 2.8], "Al17": [2.49, 2.92, 2.47], "Al18": [5.13, 1.25, 6.06], "Al19": [7.21, 7.86, 8.08], "Al20": [0.53, 5.56, 7.91], "Al21": [8.42, 10.6, 7.16], "Al22": [1.73, 3.21, 9.79], "Al23": [7.7, 0.56, 4.2], "Al24": [4.94, 3.39, 0.65], "Al25": [4.23, 6.46, 1.15], "Al26": [4.42, 6.78, 4.52], "Al27": [8.57, 10.39, 1.24], "Al28": [3.4, 0.84, 7.99], "Al29": [3.11, 9.39, 5.75], "Al30": [7.22, 7.48, 3.51], "Al31": [3.38, 5.25, 9.05], "Al32": [4.31, 8.61, 8.99], "Al33": [5.32, 0.55, 1.58], "Al34": [9.28, 2.84, 5.79], "Al35": [1.35, 7.0, 5.89], "Al36": [8.89, 1.88, 8.99], "Al37": [0.77, 8.59, 8.83], "Al38": [8.07, 4.79, 7.88], "Al39": [5.87, 0.5, 9.29], "Al40": [1.98, 2.05, 5.36], "Al41": [5.67, 2.74, 3.42], "Al42": [5.21, 6.2, 7.2], "Al43": [8.29, 5.3, 4.63], "O44": [8.32, 8.74, 7.01], "O45": [2.55, 9.13, 3.89], "O46": [5.61, 7.96, 4.1], "O47": [4.9, 7.86, 0.37], "O48": [7.68, 9.16, 4.2], "O49": [2.32, 1.61, 3.64], "O50": [1.3, 4.11, 2.92], "O51": [4.42, 4.56, 7.69], "O52": [2.65, 3.84, 5.13], "O53": [8.09, 3.51, 9.12], "O54": [4.93, 5.49, 5.53], "O55": [3.56, 0.18, 1.6], "O56": [6.92, 5.65, 3.52], "O57": [7.93, 7.68, 9.81], "O58": [6.89, 6.04, 7.9], "O59": [4.64, 10.19, 5.4], "O60": [0.76, 0.08, 1.77], "O61": [8.58, 7.0, 4.72], "O62": [9.1, 1.82, 7.19], "O63": [3.36, 1.94, 6.51], "O64": [9.35, 4.43, 3.54], "O65": [6.83, 9.94, 0.89], "O66": [7.57, 0.63, 8.7], "O67": [8.4, 4.39, 6.17], "O68": [5.33, 2.82, 5.15], "O69": [6.1, 9.01, 8.99], "O70": [10.71, 7.76, 10.08], "O71": [4.14, 6.87, 8.51], "O72": [3.13, 7.54, 5.64], "O73": [3.75, 6.57, 2.88], "O74": [10.49, 2.8, 9.6], "O75": [10.85, 8.54, 5.49], "O76": [1.85, 2.16, 0.93], "O77": [9.48, 8.92, 1.32], "O78": [8.15, 2.31, 4.53], "O79": [1.4, 6.33, 4.22], "O80": [1.78, 4.55, 8.55], "O81": [2.77, 6.14, 10.64], "O82": [0.5, 5.4, 6.19], "O83": [0.35, 2.83, 5.37], "O84": [1.73, 7.82, 1.67], "O85": [5.88, 7.9, 6.69], "O86": [1.59, 0.27, 5.76], "O87": [7.36, 7.29, 1.71], "O88": [10.36, 6.49, 1.81], "O89": [0.6, 4.6, 0.35], "O90": [8.48, 0.91, 2.59], "O91": [5.16, 1.19, 7.84], "O92": [9.6, 5.42, 8.55], "O93": [9.32, 0.88, 0.03], "O94": [9.36, 10.47, 5.44], "O95": [4.26, 3.12, 2.33], "O96": [1.21, 7.22, 7.77], "O97": [6.96, 3.41, 2.33], "O98": [9.81, 3.02, 1.61], "O99": [6.74, 0.37, 5.86], "O100": [2.28, 1.61, 9.1], "O101": [5.49, 5.13, 0.93], "O102": [5.94, 1.0, 3.18], "O103": [5.6, 1.76, 0.26], "O104": [8.56, 5.19, 0.74], "O105": [3.3, 9.5, 7.62], "O106": [3.5, 3.78, 10.14], "O107": [4.25, 10.33, 9.73], "O108": [1.6, 9.6, 10.1], "O109": [10.49, 9.99, 7.86], "Mg110": [0.6, 8.96, 0.97]}}, "gap_in_hse06_ev": 5.55, "gap_in_r2scan_ev": 4.45, "levels": [{"charges": "0/−1", "above_valence_edge_in_hse06_ev": 1.44, "below_conduction_edge_in_hse06_ev": 4.12, "above_valence_edge_in_r2scan_ev": 0.66, "notes_on_hse06": ["Here a carrier lies mainly on the film's atoms beyond the defect's first neighbours at charge 0, in a trap that the film has anyway or that the defect made."]}], "states_in_hse06": [{"charge": "0", "unpaired_electrons": 1, "carriers": "some trapped elsewhere in the film", "lowest_of_the_charges_tried_at_fermi_levels": "below 1.44 eV", "formation_energy_in_r2scan_ev": 2.79, "bonds_of_the_added_Mg": "O at 1.90, O at 1.91, O at 1.94, O at 2.08, O at 2.25 Å", "atoms_with_most_spin": [{"atom": "O88", "spin": 0.75, "from_the_added_atom_angstrom": 3.2, "bonds": "Al at 1.84, Al at 1.84 Å"}, {"atom": "O104", "spin": 0.22, "from_the_added_atom_angstrom": 4.7, "bonds": "Al at 1.81, Al at 1.87, Al at 2.06 Å"}], "other_minima": [{"uncorrected_energy_over_this_in_hse06_ev": 0.14, "unpaired_electrons": 1}], "unpaired_electrons_tried_in_either_method": [1], "starts": {"HSE06": 3, "r²SCAN": 9}, "largest_force_ev_per_angstrom": 0.025, "relaxed_positions_of_atoms_that_moved_over_0.15_angstrom": {"Al1": [0.19, 1.69, 0.76], "Al9": [1.28, 6.31, 0.47], "Al13": [2.59, 0.17, 10.54], "Al22": [1.9, 3.08, 9.75], "Al32": [4.13, 8.6, 9.1], "Al37": [0.94, 8.42, 8.81], "O45": [2.44, 9.12, 3.74], "O60": [1.17, 0.16, 1.31], "O76": [1.83, 2.51, 0.98], "O84": [1.43, 7.44, 1.76], "O88": [9.8, 6.47, 2.08], "O89": [0.44, 4.79, 0.51], "O96": [1.32, 7.07, 7.76], "O100": [2.19, 1.4, 9.22], "O106": [3.65, 3.68, 9.99], "O108": [2.19, 9.01, 9.95], "O109": [10.73, 9.94, 7.98]}}, {"charge": "−1", "unpaired_electrons": 0, "lowest_of_the_charges_tried_at_fermi_levels": "above 1.44 eV", "formation_energy_in_r2scan_ev": 3.45, "correction_included_in_hse06_ev": 0.2, "bonds_of_the_added_Mg": "O at 1.89, O at 1.91, O at 1.93, O at 2.03, O at 2.43 Å", "unpaired_electrons_tried_in_either_method": [0], "starts": {"HSE06": 1, "r²SCAN": 7}, "largest_force_ev_per_angstrom": 0.005, "relaxed_positions_of_atoms_that_moved_over_0.15_angstrom": {"Al13": [2.59, 0.19, 10.52], "Al32": [4.1, 8.62, 9.12], "Al37": [0.97, 8.4, 8.83], "O60": [1.16, 0.13, 1.3], "O76": [1.83, 2.44, 0.98], "O77": [9.32, 8.88, 1.36], "O84": [1.83, 7.68, 1.65], "O96": [1.32, 7.07, 7.74], "O100": [2.2, 1.43, 9.22], "O106": [3.6, 3.69, 10.02], "O108": [2.28, 9.04, 9.85], "O109": [10.74, 9.91, 7.99]}}]}